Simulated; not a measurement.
{"formula": "Co2Ni3Ir", "space_group": "Cmmm", "property": "Mössbauer parameters", "of": {"nucleus": "193Ir"}, "method": {"name": "r²SCAN", "program": "dft", "known_error": "These runs use the DFT code's usual PAW data, as the ground state did."}, "notes": ["The hyperfine field rests on the calculated magnetic order, leaves out its orbital and dipolar parts, which can be as large, and isn't given as a value. It has hardly been tested at this nucleus, and may be several times off.", "Spin–orbit coupling is left out, which can move the gradients at and beside Ir. In our tests it moved some heavy elements' by next to nothing, and Bi's in Bi₂Se₃ by over half.", "The gradients are those of the magnetic state, whose order, uneven filling of the orbitals or slight distortion can give a site a gradient or an asymmetry that the structure's symmetry forbids.", "The remaining notes are on the crystal's structure and ground state.", "r²SCAN puts the magnetic metals Cr, Fe and Co too low in energy beside many of their compounds, so one that has been made can seem unstable, most of all where that element is among its competing phases.", "The magnetic orders were compared without spin–orbit coupling, which is strong on Ir, and can change which is lowest.", "r²SCAN can give a metal moments that are too large, or that the real one lacks, and can choose the wrong order."], "values": {"sites": {"Ir": {"isomer_shift_mm_per_s": 0.77, "quadrupole_splitting_mm_per_s": -0.34, "Vzz_1e21_V_per_m2": -2.2, "asymmetry": 0.04, "Vzz_axis": "along c", "contact_hyperfine_field_T": null}}}, "structure": {"cell": {"a": 3.577, "b": 10.409, "c": 3.678}, "sites": [["Co", "4i", 0, 0.3299, 0], ["Ni", "2c", 0.5, 0, 0.5], ["Ni", "4j", 0, 0.1695, 0.5], ["Ir", "2a", 0, 0, 0]], "relaxed_in": "r²SCAN", "starting_structure": "a calculated one from the Alexandria database"}, "ground_state": {"method": "r²SCAN", "program": "dft", "energy_above_hull_meV_per_atom": 15, "magnetic_order": "ferromagnetic"}, "notes_on_the_results": {"notes": ["The parameters are for atoms at rest. Velocities are for the γ ray of 73 keV. The splitting has the sign of eQVzz, for the ground level's tabulated quadrupole moment Q of +751 mb (Stone, IAEA, INDC(NDS)-0833, 2021).", "At Ir the calculation gives a contact hyperfine field of −73.2 T, counted as positive along the crystal's net spin moment.", "By Löwdin's projections in the DFT code, Ir's d orbitals hold 8.13 electrons, and dxy + dx²−y² − (dxz + dyz)/2 − dz² is −0.02, with z along the axis of Vzz. These counts move charge from anions to cations, so they compare only between sites with like neighbours, and to about 0.03 electron. A positive imbalance makes Vzz more positive, but uneven p orbitals, which aren't counted, often outweigh it.", "The isomer shift is against Ir metal, from the density at the nucleus by a straight line that is fitted to the measured shifts of 7 sites. So few sites make the known error itself unsure, and five of them are complex ions, which we calculated in salts of our own choice."]}, "run_times": {"this_property": ["r²SCAN single point with electric field gradients (6 atoms, 5,760 k-points, spin-polarised): 2.2 min on 16 vCPUs (Intel Xeon).", "r²SCAN single point with electric field gradients on a coarser k-mesh as a check (6 atoms, 2,592 k-points, spin-polarised): 1.9 min on 4 vCPUs (Intel Xeon).", "r²SCAN single point (6 atoms, 1,344 k-points, spin-polarised): 3.1 min on 4 vCPUs (Intel Xeon).", "Together these used 55 vCPU-minutes."]}}